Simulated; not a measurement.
{"material": "amorphous Hf₀.₅Si₀.₅O₁.₇₁N₀.₁₉ on 4H-SiC", "family": "amorphous insulators on GaN and silicon carbide", "design": {"channel": "4H-SiC", "host": "Hf", "guest": "Si", "share": 0.5, "nitrogen": 0.1}, "what": "one cell of amorphous Hf₀.₅Si₀.₅O₁.₇₁N₀.₁₉", "formula": "Hf19N8O64Si19", "method": "Quenched from the melt with the learned potential PET-MAD, which also gave the vibrations, and relaxed with its cell in r²SCAN (our DFT code). The gap with vibrations is from one snapshot, so its difference from the gap at rest is noisy. A gap is at Γ. It passes over one filled level for every 20 anions, and up to as many empty ones that are spread over fewer than ten atoms. The optical permittivity is from r²SCAN in VASP.", "check_against_measurements": {"summary": "Barriers for holes were compared with 18 photoemission values from three groups, mostly of simple oxides on GaN. A change of insulator within one group's values was 0.63 eV off, against 1.03 eV for predicting no change, but among the metal oxides alone it was hardly better than predicting no change. Barriers for electrons failed the same check (1.6 eV off, no better than no change), and oxynitrides, the interface's own dipole and the other properties are unchecked.", "properties": {"barrier for holes": {"bar": "missed, with an error in a change of 0.63 eV, where 0.5 was allowed and predicting no change gives 1.03", "least_change_taken_as_resolved": "0.65 eV"}}, "failed": {"barrier for electrons": "an error in a change of 1.63 eV, against a bar of 0.50 and 1.60 for predicting no change"}}, "known_limit": "Against 12 measured cases on GaN and SiC, ten of this method's conduction edges were within about 0.8 eV, as often high as low. MgO's was about 3 eV too low, and that of an oxide of Al and Ti 1.5 eV too high. So a change in the barrier for electrons between insulators was no better than predicting none.", "caveats": ["By our own rule, a cell is partly crystallised if its cations' strongest Bragg peak is over half a perfect crystal's. Glassy ones have 0.15 to 0.4 of it, and some lie between.", "The hybrid's gaps of these glasses can miss those of real films by about 2 eV either way. Silica's is 9.9 eV against a measured 8.9 (Afanas'ev and Stesmans, 2000), and MgO's barriers on GaN are 2.3 eV for holes and 0.1 for electrons, against a measured 1.2 and 2.8 (Supardan and colleagues, 2019)."], "quench_ps": 13.8, "partly_crystallised": false, "density_g_cm3": 5.25, "optical_permittivity_zz": 3.096, "gap_ev": {"r2scan": 4.144, "hse06": 5.111, "dielectric_dependent_pbe0": 6.53, "dielectric_dependent_pbe0_with_vibrations": 6.357}, "cations": {"Hf": {"anions_around": 5.684, "median_bond_angstrom": 2.099}, "Si": {"anions_around": 3.947, "median_bond_angstrom": 1.627}}, "largest_force_left_ev_angstrom": 0.026, "structure_from_learned_potential": {"lattice_angstrom": [[11.756, 0.0, 0.0], [0.0, 11.756, 0.0], [0.0, 0.0, 11.756]], "sites_fractional": [["O", 0.445, 0.9605, 0.0735], ["Hf", 0.1315, 0.9957, 0.0588], ["O", 0.5779, 0.2712, 0.0869], ["N", 0.8943, 0.3609, 0.1302], ["Hf", 0.9787, 0.999, 0.3379], ["O", 0.97, 0.9879, 0.1472], ["Hf", 0.0363, 0.3316, 0.2455], ["O", 0.451, 0.2361, 0.8829], ["O", 0.7002, 0.6284, 0.9032], ["Si", 0.3448, 0.7848, 0.4884], ["O", 0.2179, 0.5189, 0.5648], ["Si", 0.2669, 0.7236, 0.8952], ["O", 0.5666, 0.6999, 0.7445], ["Si", 0.6338, 0.7406, 0.8566], ["O", 0.037, 0.505, 0.7546], ["O", 0.2715, 0.6375, 0.0049], ["O", 0.9154, 0.4588, 0.5112], ["Si", 0.832, 0.7469, 0.137], ["Hf", 0.5767, 0.3359, 0.9295], ["O", 0.179, 0.6741, 0.2353], ["O", 0.3747, 0.0801, 0.4211], ["Hf", 0.2584, 0.9725, 0.3708], ["Hf", 0.5603, 0.7944, 0.2696], ["O", 0.6393, 0.4407, 0.5247], ["Si", 0.7703, 0.549, 0.9872], ["O", 0.2383, 0.0377, 0.2082], ["N", 0.004, 0.3237, 0.907], ["O", 0.4924, 0.4765, 0.8402], ["Hf", 0.4465, 0.3653, 0.2102], ["Si", 0.9648, 0.4075, 0.0196], ["O", 0.6657, 0.1832, 0.261], ["O", 0.7267, 0.8352, 0.8235], ["O", 0.0458, 0.2975, 0.4196], ["O", 0.5781, 0.9703, 0.2792], ["O", 0.5834, 0.6763, 0.3841], ["Si", 0.0772, 0.8785, 0.8108], ["O", 0.9458, 0.8443, 0.8252], ["Si", 0.5506, 0.3547, 0.5826], ["O", 0.5997, 0.4335, 0.2502], ["Si", 0.8348, 0.8796, 0.8959], ["O", 0.9995, 0.9112, 0.4869], ["Si", 0.2758, 0.1648, 0.1614], ["Si", 0.1253, 0.208, 0.4893], ["N", 0.3564, 0.4714, 0.3189], ["O", 0.7991, 0.1974, 0.4961], ["O", 0.0509, 0.2039, 0.6046], ["N", 0.4012, 0.4591, 0.081], ["Si", 0.0926, 0.7761, 0.2028], ["Si", 0.9536, 0.4099, 0.8075], ["O", 0.2493, 0.2668, 0.4963], ["O", 0.4405, 0.4441, 0.6043], ["O", 0.4946, 0.9867, 0.8493], ["O", 0.9545, 0.7522, 0.2026], ["Hf", 0.3419, 0.4905, 0.9244], ["O", 0.1436, 0.7538, 0.8348], ["O", 0.1332, 0.0841, 0.422], ["O", 0.0906, 0.4348, 0.0732], ["O", 0.4002, 0.8396, 0.3774], ["O", 0.4084, 0.1868, 0.1991], ["O", 0.5835, 0.0713, 0.5075], ["N", 0.9501, 0.1692, 0.2664], ["O", 0.485, 0.2726, 0.4864], ["O", 0.8888, 0.4978, 0.9243], ["Hf", 0.7118, 0.0941, 0.3985], ["O", 0.6977, 0.4362, 0.0183], ["O", 0.6773, 0.1938, 0.8816], ["Hf", 0.1554, 0.2829, 0.9953], ["Si", 0.4589, 0.9001, 0.9507], ["Hf", 0.3219, 0.5967, 0.1845], ["N", 0.2278, 0.8564, 0.5069], ["O", 0.133, 0.828, 0.0812], ["O", 0.8149, 0.1621, 0.0684], ["O", 0.8129, 0.6067, 0.3794], ["O", 0.7953, 0.4034, 0.331], ["O", 0.398, 0.6895, 0.5638], ["Hf", 0.7331, 0.3284, 0.183], ["Si", 0.4605, 0.1319, 0.5134], ["Hf", 0.5181, 0.1357, 0.7747], ["Si", 0.896, 0.4966, 0.381], ["O", 0.3374, 0.8386, 0.9137], ["O", 0.817, 0.6128, 0.0975], ["O", 0.1186, 0.9741, 0.8962], ["O", 0.6497, 0.03, 0.033], ["N", 0.1967, 0.2791, 0.1825], ["O", 0.105, 0.9204, 0.685], ["O", 0.0396, 0.1496, 0.0432], ["O", 0.7152, 0.7774, 0.2014], ["O", 0.8274, 0.0179, 0.898], ["Hf", 0.5473, 0.0774, 0.1558], ["Hf", 0.1471, 0.6051, 0.6867], ["Hf", 0.4504, 0.5929, 0.7001], ["Si", 0.9353, 0.1253, 0.1324], ["O", 0.008, 0.4901, 0.3056], ["O", 0.8169, 0.9746, 0.3599], ["O", 0.2465, 0.3669, 0.8831], ["O", 0.1119, 0.8823, 0.2941], ["N", 0.307, 0.6239, 0.7907], ["O", 0.4425, 0.7072, 0.1864], ["Hf", 0.6634, 0.5301, 0.3823], ["Hf", 0.9133, 0.2989, 0.5607], ["O", 0.2563, 0.1334, 0.0248], ["O", 0.5483, 0.7918, 0.9517], ["Hf", 0.3159, 0.4176, 0.4785], ["O", 0.8384, 0.8217, 0.0198], ["Si", 0.7425, 0.102, 0.9655], ["Si", 0.0922, 0.8524, 0.5648], ["O", 0.0686, 0.7203, 0.6002], ["O", 0.4164, 0.1215, 0.6429], ["O", 0.5868, 0.2853, 0.6932], ["O", 0.8697, 0.3547, 0.7178]]}, "structure_after_r2scan": {"lattice_angstrom": [[11.654, 0.065, -0.427], [0.065, 11.675, -0.075], [-0.427, -0.075, 11.781]], "sites_fractional": [["O", 0.4361, 0.9486, 0.08], ["Hf", 0.1244, 0.0001, 0.0616], ["O", 0.6036, 0.2835, 0.1072], ["N", 0.8732, 0.3825, 0.1307], ["Hf", 0.9815, 0.9963, 0.3485], ["O", 0.9702, 0.9926, 0.1607], ["Hf", 0.0359, 0.348, 0.2406], ["O", 0.427, 0.2556, 0.8746], ["O", 0.7032, 0.6525, 0.8633], ["Si", 0.3466, 0.7817, 0.483], ["O", 0.2584, 0.5005, 0.5761], ["Si", 0.2446, 0.7149, 0.8913], ["O", 0.5222, 0.7133, 0.7378], ["Si", 0.6118, 0.7568, 0.8382], ["O", 0.0399, 0.4994, 0.7688], ["O", 0.2657, 0.6262, 0.0021], ["O", 0.9998, 0.4861, 0.5353], ["Si", 0.8291, 0.7503, 0.1196], ["Hf", 0.5528, 0.3493, 0.9546], ["O", 0.1889, 0.6727, 0.2317], ["O", 0.3874, 0.0822, 0.4099], ["Hf", 0.2648, 0.9737, 0.3708], ["Hf", 0.5733, 0.7789, 0.2705], ["O", 0.6786, 0.4166, 0.5351], ["Si", 0.7586, 0.5639, 0.9527], ["O", 0.2413, 0.0448, 0.2114], ["N", 0.9743, 0.3179, 0.9082], ["O", 0.4649, 0.4792, 0.8283], ["Hf", 0.4793, 0.3636, 0.2107], ["Si", 0.94, 0.4108, 0.0148], ["O", 0.6558, 0.1646, 0.2812], ["O", 0.696, 0.86, 0.8079], ["O", 0.0583, 0.3044, 0.4104], ["O", 0.5808, 0.953, 0.2935], ["O", 0.6086, 0.6661, 0.3884], ["Si", 0.0584, 0.8767, 0.8156], ["O", 0.92, 0.86, 0.8063], ["Si", 0.5752, 0.3497, 0.5885], ["O", 0.6404, 0.4221, 0.2775], ["Si", 0.8147, 0.8911, 0.8826], ["O", 0.0119, 0.9146, 0.4937], ["Si", 0.2749, 0.1722, 0.1634], ["Si", 0.1384, 0.2146, 0.4845], ["N", 0.3752, 0.4647, 0.3081], ["O", 0.8167, 0.1792, 0.4914], ["O", 0.0633, 0.215, 0.595], ["N", 0.4215, 0.4421, 0.0666], ["Si", 0.0961, 0.775, 0.2018], ["Si", 0.9459, 0.4095, 0.8019], ["O", 0.2656, 0.2663, 0.4913], ["O", 0.4763, 0.4523, 0.5922], ["O", 0.4664, 0.9963, 0.861], ["O", 0.9571, 0.7482, 0.1876], ["Hf", 0.3239, 0.4824, 0.9138], ["O", 0.1126, 0.7551, 0.8621], ["O", 0.1375, 0.0882, 0.419], ["O", 0.0708, 0.4352, 0.0727], ["O", 0.3941, 0.8345, 0.3712], ["O", 0.4137, 0.193, 0.1924], ["O", 0.5901, 0.0644, 0.5228], ["N", 0.9256, 0.1896, 0.2655], ["O", 0.4968, 0.2721, 0.4861], ["O", 0.8796, 0.5037, 0.9091], ["Hf", 0.7103, 0.0699, 0.4119], ["O", 0.6777, 0.4581, 0.9625], ["O", 0.645, 0.1925, 0.9], ["Hf", 0.1351, 0.2829, 0.9949], ["Si", 0.4425, 0.897, 0.9511], ["Hf", 0.3256, 0.5881, 0.1778], ["N", 0.2428, 0.868, 0.5171], ["O", 0.136, 0.8349, 0.0885], ["O", 0.8031, 0.1655, 0.0769], ["O", 0.8451, 0.6099, 0.4065], ["O", 0.8524, 0.3973, 0.3847], ["O", 0.3969, 0.6716, 0.5387], ["Hf", 0.7641, 0.2967, 0.2204], ["Si", 0.4681, 0.1313, 0.5157], ["Hf", 0.4992, 0.1442, 0.7847], ["Si", 0.9439, 0.5126, 0.4065], ["O", 0.3232, 0.828, 0.9122], ["O", 0.8054, 0.6207, 0.0708], ["O", 0.0904, 0.9809, 0.901], ["O", 0.6434, 0.0257, 0.0515], ["N", 0.1891, 0.2836, 0.1832], ["O", 0.1107, 0.9068, 0.6979], ["O", 0.0252, 0.1527, 0.052], ["O", 0.7198, 0.7762, 0.1936], ["O", 0.8073, 0.0286, 0.9035], ["Hf", 0.5408, 0.0606, 0.1701], ["Hf", 0.1244, 0.5669, 0.6491], ["Hf", 0.4176, 0.5872, 0.6943], ["Si", 0.9279, 0.1259, 0.1385], ["O", 0.0335, 0.507, 0.3112], ["O", 0.8222, 0.9613, 0.3582], ["O", 0.218, 0.3615, 0.8832], ["O", 0.1127, 0.8777, 0.301], ["N", 0.2732, 0.6185, 0.7831], ["O", 0.4511, 0.6919, 0.1851], ["Hf", 0.6983, 0.5243, 0.4063], ["Hf", 0.9212, 0.3036, 0.5401], ["O", 0.2445, 0.1366, 0.0269], ["O", 0.5438, 0.7971, 0.9476], ["Hf", 0.3472, 0.4086, 0.4688], ["O", 0.8296, 0.8306, 0.0065], ["Si", 0.7213, 0.1027, 0.9769], ["Si", 0.1103, 0.8514, 0.5715], ["O", 0.0888, 0.7148, 0.5849], ["O", 0.412, 0.1228, 0.6351], ["O", 0.5908, 0.2734, 0.698], ["O", 0.8747, 0.3611, 0.6913]]}, "run_times": ["r²SCAN and HSE06 on the channel's crystal in our DFT code (8 atoms): 8 s on 16 vCPUs (Intel Xeon).", "melt, quench and vibrations of the glass with PET-MAD, 6 runs (110 atoms): 925 to 1,493 s each on 4 vCPUs (Intel Xeon).", "r²SCAN relaxation of the glass in our DFT code, 6 runs (110 atoms): 160 to 501 s each on 16 vCPUs (AMD EPYC).", "levels of the glass in our DFT code, once with HSE06 and twice with dielectric-dependent PBE0, 6 runs (110 atoms): 530 to 707 s each on 16 vCPUs (AMD EPYC, Intel Xeon).", "melt and quench of the insulator on the channel with PET-MAD, 10 runs (284 atoms): 623 to 2,651 s each on 16 vCPUs (AMD EPYC, Intel Xeon).", "r²SCAN relaxation of the stack in our DFT code, 10 runs (380 atoms): 234 to 429 s each on 16 vCPUs (AMD EPYC, Intel Xeon)."]}